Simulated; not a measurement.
{"property": "formation energy and charge levels of a defect in a 2D semiconductor or insulator", "host": "monolayer phosphorene (black phosphorus)", "formula": "P", "defect": "an adatom of Se", "symbol": "Se_ad", "series": ["Adatoms on monolayer phosphorene, with what is put in changing", "Monolayers with Se as an adatom, with the host changing"], "method": "Plane-wave PAW DFT in our DFT code, on a free-standing monolayer that repeats only in its plane, with no symmetry and no vibrations. r²SCAN+rVV10 made 85 rough relaxations in a cell of 48 sites at one k-point, from different sites, remade bonds, random moves and net spins, and from the lowest neutral shapes among 120 relaxations in a learned potential. The search had no starts from the learned potential PET-MAD. In 3,051 other cases its starts gave a neutral form over 0.1 eV (4% of a typical gap) below the other first starts' in 1.0%, and such a form of another defect in 2.4%. That test covered only neutral states. r²SCAN+rVV10 relaxed the lowest few at each charge in the main cell of 144 sites at Γ, and HSE06, which has no dispersion here, relaxed the lowest few of those, and each charge's shape at the next. r²SCAN+rVV10 also tried HSE06's lowest. rev-vdW-DF2 relaxed only r²SCAN+rVV10's lowest, or failing that HSE06's. Each of these three functionals has its own lattice, which is held. Forces were brought under 0.025 eV/Å. The charges from −2 to +2 were tried. The screened hybrid is a single point on HSE06's structure. It is r²SCAN with a share of exact exchange that follows the sheet's calculated screening, from 7% at short range to 100% at long range. Spin–orbit coupling is only in the values that name it, which are single points with any moment along the normal. Each listed charge's lowest state in the main cell was tested by our DFT code's search for lower electronic states. A charged cell is corrected to a lone defect by our own form of the dielectric-slab correction (after Komsa and others, Phys. Rev. X 4, 031044), with r²SCAN+rVV10's static polarisabilities and the far atoms' potentials.", "lab_check_and_known_error": "This kind missed its lab check for levels, sites and ionisation energies, and passed it for the type of doping. The levels were measured by tunnelling in Mo and W dichalcogenides on substrates, while these sheets are free, and are themselves uncertain by 0.1 to 0.35 eV. With spin–orbit shifts added, HSE06's one-electron levels missed 21 measured depths by 0.30 eV on average (14% of the gap, against a mark of 10%), mostly by being shallower, and ordered 87% of clearly different pairs rightly. Its charge transition levels missed 12 by 0.29 eV (15%), the screened hybrid's by 0.27 (14%), and both ordered only 55% rightly. HSE06 had the measured type of doping in 24 of 26 cases, and the site, shape or spin in 10 of 14, some of them measured on thicker crystals, and two hosts' ionisation energies missed by 3% on average. Before doubtful measurements were set aside those were 25 of 29, 10 of 15 and, for three hosts, 6%. No formation energy was checked against a measurement. In r²SCAN+rVV10, and mostly in Mo and W dichalcogenides, a cell about twice as large moved formation energies and levels by 0.02 eV on average (under 1% of the mean energy or gap), though a shallow carrier's can move by 0.2. In that functional VASP repeated 49 formation energies to 0.02 eV on average (0.7% of their mean size), and 99 levels to under 0.01 eV (0.3% of the gap). In 59 cases from across this kind, a search with three times the starts found an HSE06 state that was over 0.1 eV lower (4% of a typical gap) at 10 of 195 charges, by up to 0.85 eV, though at none in a Mo or W dichalcogenide.", "definitions": "A defect counts as named while its guests stay near their sites and no other atom leaves its own by most of a bond. Other defects of the same atoms, such as swaps, weren't searched in full. Charge transition levels are thermodynamic, between the lowest shapes and spins found at each charge, and include the weakly screened energy of charging a sheet in vacuum. Of the band gaps, only the screened hybrid's and G₀W₀'s have that energy too, so a level just beyond another method's edge (a negative depth) can be inside a free sheet's gap. The screened hybrid's depths can be a few tenths of an eV too large, as its gap is mostly wider than G₀W₀'s and lacks spin–orbit coupling. A substrate or a dielectric would narrow the gap, and make donors and acceptors shallower. A carrier spreads over the cell if its mean weight on the outer half of the atoms is over 60% of that on all. A charge that is only such a carrier isn't counted, and a method that doesn't hold a charge has no value for its levels. A defect that is positive at mid-gap acts as a donor, and one that is negative as an acceptor, while a neutral one may still be a deep trap. There two charges are given where a level lies within 0.1 eV, and a neutral defect's spread carrier counts as given up. The screening length is 2π times the in-plane polarisability. One-electron levels are Kohn–Sham eigenvalues above that method's valence band, aligned by the far atoms with no charge correction. They're among the ten bands on either side of the last filled one, less those that spread over the cell. Without spin or spin–orbit coupling each holds two electrons. HSE06's solid reservoirs have r²SCAN+rVV10's cells, which are scaled to its own minimum unless they hold layers, chains or molecules. In a limit that is rich in one of the host's elements, the monolayer sets the other's, and no further compound is considered. A method in which the monolayer is unstable against its elements has no such limits. Heights count from the bent sheet, and nearest atoms are in Å from the defect's middle, with z along the normal. Moments are Hirshfeld's. A small v is a vacancy.", "notes": ["In r²SCAN+rVV10 the level to the charge +2 lies well inside the valence band, and isn't listed.", "At the charge +1, r²SCAN+rVV10 didn't hold a further hole at the defect.", "At the charge -1, r²SCAN+rVV10 didn't hold a further electron at the defect.", "In r²SCAN+rVV10 the level to the charge -2 lies well inside the conduction band, and isn't listed."], "host_values": {"lattice_constants_Å": {"HSE06": [3.284, 4.583], "r²SCAN+rVV10": [3.288, 4.587], "rev-vdW-DF2": [3.309, 4.541]}, "bonds_in_HSE06_Å": {"P–P": [2.2, 2.23]}, "band_gap_eV": {"HSE06": 1.6, "screened hybrid": 2.15, "r²SCAN+rVV10": 1.03, "rev-vdW-DF2": 0.78, "r²SCAN+rVV10 with spin–orbit coupling": 1.03, "G₀W₀ from r²SCAN, on HSE06's structure": 2.18}, "valence_band_from_the_vacuum_eV": {"HSE06": -5.46, "screened hybrid": -5.76, "r²SCAN+rVV10": -5.2, "rev-vdW-DF2": -5.16, "r²SCAN+rVV10 with spin–orbit coupling": -5.2}, "static_screening_length_in_r²SCAN+rVV10_Å": 32.4}, "formation_energy_when_neutral_eV": {"from solid Se (P3_121)": {"HSE06": 0.28, "r²SCAN+rVV10": 0.29, "rev-vdW-DF2": 0.35}}, "energy_released_as_the_free_neutral_atom_joins_the_sheet_eV": {"HSE06": 2.09, "r²SCAN+rVV10": 2.41, "rev-vdW-DF2": 2.47}, "charge_with_the_Fermi_level_at_mid_gap": {"HSE06": "0", "screened hybrid": "0", "r²SCAN+rVV10": "0", "rev-vdW-DF2": "0"}, "charges_stable_within_the_gap": {"HSE06": [0], "screened hybrid": [0]}, "charge_transition_levels": [], "agreement_of_the_methods": "HSE06, r²SCAN+rVV10 and rev-vdW-DF2 agree on the sign of the formation energy from the elements, and span 0.07 eV, or 20% of the largest. HSE06, screened hybrid, r²SCAN+rVV10 and rev-vdW-DF2 agree on its charge at mid-gap.", "states": [{"charge": 0, "method": "HSE06", "net_spin_μB": 0, "structure": "One Se lies 1.84 Å beyond the sheet's outer plane of atoms, in line with a site of P on the sheet's far side along the normal, with 1 P at 2.09 Å. The sheet bends by 0.3 Å across the cell.", "Bader_charges_e": ["Se -0.34"], "one_electron_levels_in_the_gap_eV": {"HSE06": [], "r²SCAN+rVV10 with spin–orbit coupling": []}, "nearest_atoms": ["Se 0.00 0.00 3.13", "P 0.00 0.96 1.27", "P 1.67 -2.46 1.35", "P -1.67 -2.46 1.35", "P 1.71 2.36 1.22", "P -1.71 2.36 1.22"]}], "lowest_neutral_shapes_of_the_search": [{"method": "r²SCAN+rVV10, roughly, in the small cell", "above_the_lowest_eV": 0.0, "net_spin_μB": 0, "structure": "One Se lies 1.78 Å beyond the sheet's outer plane of atoms, in line with a site of P on the sheet's far side along the normal, with 1 P at 2.10 Å."}, {"method": "r²SCAN+rVV10, roughly, in the small cell", "above_the_lowest_eV": 0.7, "net_spin_μB": 0, "structure": "One P lies 1.03 Å outwards and 1.32 Å sideways from a site of P, with 2 P at 2.22 Å and 1 Se at 2.24 Å. From it, that site's other neighbours are 1 P at 3.40 Å. One Se lies 0.75 Å outwards and 0.91 Å sideways from a site of P, with 2 P at 2.24 and 2.31 Å. The sheet bends by 0.3 Å across the cell."}, {"method": "r²SCAN+rVV10, roughly, in the small cell", "above_the_lowest_eV": 1.05, "net_spin_μB": 0, "structure": "One Se lies 1.65 Å beyond the sheet's outer plane of atoms, bridging two atoms, with 2 P at 2.23 Å. Of the host's atoms, these have drawn apart: P–P from 2.21 to 3.55 Å. The sheet bends by 0.2 Å across the cell."}], "run_times": ["r²SCAN+rVV10 single point in our DFT code (48 atoms): 12 s on 4 vCPUs (AMD EPYC).", "r²SCAN+rVV10 rough relaxations of the search, up to eight in turn, in our DFT code, 14 runs (49 atoms): 37 to 636 s each on 4 vCPUs (AMD EPYC 9755).", "relaxations with a learned potential, and not DFT (49 atoms): 2 s on one shared H100.", "r²SCAN+rVV10 single point in our DFT code, 3 runs (144 to 145 atoms): 32 to 64 s each on 16 vCPUs (AMD EPYC, AMD EPYC 9755).", "r²SCAN+rVV10 relaxation in our DFT code, 10 runs (145 atoms): 165 to 726 s each on 16 vCPUs (AMD EPYC 9755, Intel Xeon 6975P-C).", "HSE06 single point in our DFT code (144 atoms): 13 s on one H200.", "HSE06 relaxation in our DFT code (145 atoms): 12 s on one H100.", "HSE06 search for a lower electronic state in our DFT code (145 atoms): 32 s on one H100.", "r²SCAN+rVV10 search for a lower electronic state in our DFT code (145 atoms): 217 s on 16 vCPUs (Intel Xeon 6975P-C).", "screened hybrid single point in our DFT code (144 atoms): 35 s on one H200.", "screened hybrid single point with a search for a lower electronic state in our DFT code (145 atoms): 45 s on one H100.", "rev-vdW-DF2 single point in our DFT code (144 atoms): 20 s on 16 vCPUs (AMD EPYC).", "rev-vdW-DF2 relaxation with a search for a lower electronic state in our DFT code (145 atoms): 147 s on 16 vCPUs (AMD EPYC 9755).", "r²SCAN+rVV10 spin–orbit single point in our DFT code (144 atoms): 10 s on one H100.", "r²SCAN+rVV10 spin–orbit single point with a search for a lower electronic state in our DFT code (145 atoms): 11 s on one H100."]}